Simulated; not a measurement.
{"material": "GaN with Zn on 8.33% of the cation sites and Zr on 8.33% of the cation sites, stress-free", "series": ["Wurtzites with 4 Zn on cation sites and 4 Zr on cation sites, in a cell of 48 formula units, stress-free: the host changes", "GaN with 4 X on cation sites and 4 Zr on cation sites, in a cell of 48 formula units, stress-free: the element X changes", "GaN with 4 Zn on cation sites and 4 X on cation sites, in a cell of 48 formula units, stress-free: the element X changes", "GaN with n Zn on cation sites and n Zr on cation sites, in a cell of 48 formula units, stress-free: the number n changes"], "method": "Plane-wave PAW DFT in our DFT code, with static nuclei, in a neutral periodic cell of 48 formula units, Ga40Zn4Zr4N48. Structures were searched with the learned potential PET-MAD, which also proposed the steps, and relaxed on r²SCAN+rVV10's forces at the k-point (¼, ¼, ¼). Values in r²SCAN, PBEsol and LDA are each relaxed again in that functional, on its own lattice, and HSE06's are single points on the r²SCAN+rVV10 structures. Energies, gaps and charges are taken on four k-points that include Γ, after a search for lower electronic states, which also tries spin in the main method, and in the others if the gap is narrow. A gap is between the last filled and the first empty level there, a defect's included. The smooth cutoff is centred at 570 eV, or 510 eV in HSE06. The cell's size and c/a are free, and it keeps its hexagonal or cubic shape. The cations are in one fixed quasi-random arrangement. Coordinations are Hoppe's effective ones, with their weighted bond lengths. The layered structure is the wurtzite's own cell, relaxed with each column's mean buckling held at zero, so it needn't be a minimum. Rock salt and zinc blende have a quasi-random arrangement of their own. Two cells' levels are lined up by the mean electrostatic potential at their N atoms. There is no vibrational, surface or interface energy.", "known_errors": ["The checks against measurements give mean differences, for r²SCAN+rVV10 unless another method is named. Our marks were set beforehand. A value's is in brackets, and changes between compositions or stresses have to be within 50% of their size, with 80% going the right way.", "The lattice constant a, against AlScN and GaScN films: 0.8% off on 13 values (mark 1%); the changes are 31% off; 9 of 9 go the right way. This met our marks.", "The ratio c/a, against AlScN, AlBN, GaScN and ZnMgO films: 0.9% off on 20 values (mark 1.5%); the changes are 33% off; 12 of 12 go the right way. This met our marks.", "The HSE06 gap, against AlScN, AlBN, AlYN and ZnMgO films: 12% off on 13 values (mark 10%); the changes are 39% off; 7 of 8 go the right way. This missed our marks.", "The dopant's share past which rock salt is lower than wurtzite, against where it first appears in films: 33% off on 4 values (mark 25%). This missed our marks. It's 49% against 35 to 40% in AlScN, 37% against 58% in ZnMgO, and 19% against 30% in AlCrN.", "Other dopants weren't checked, nor the effects of vacancies or strain.", "VASP's r²SCAN+rVV10 differs by 1% on 7 energies (of 339 meV per formula unit on average).", "In undoped crystals, on 33 energies (of 350 meV per formula unit on average), the differences from the RPA are 3% for r²SCAN+rVV10, 5% for r²SCAN, 9% for PBEsol, 6% for LDA and 4% for HSE06.", "A doped cell's stress-free phases are searched twice, the second time harder. So a lower form may remain.", "Another quasi-random arrangement of the dopants changed 36 energies between phases by 5% on average, and 27 meV per formula unit at most."], "energy_over_the_wurtzite_phase_meV_per_formula_unit": {"layered hexagonal (held flat)": {"r²SCAN+rVV10": 361.6, "r²SCAN": 367.7, "PBEsol": 341.6, "LDA": 355.1, "HSE06": 361.2, "methods_agree_on_the_sign": "yes"}, "rock salt": {"r²SCAN+rVV10": 690.2, "r²SCAN": 745.4, "PBEsol": 660.9, "LDA": 673.6, "HSE06": 749.3, "methods_agree_on_the_sign": "yes"}, "zinc blende": {"r²SCAN+rVV10": 9.7, "r²SCAN": 10.1, "PBEsol": 7.3, "LDA": 6.0, "HSE06": 15.9, "methods_agree_on_the_sign": "yes"}}, "lowest_of_these": {"r²SCAN+rVV10": "wurtzite", "r²SCAN": "wurtzite", "PBEsol": "wurtzite", "LDA": "wurtzite", "HSE06": "wurtzite"}, "changes": {"from": "GaN, stress-free", "the layered hexagonal (held flat) phase's energy over the wurtzite phase's, in meV per formula unit": {"r²SCAN+rVV10": -128.6, "r²SCAN": -127.7, "PBEsol": -126.5, "LDA": -131.9, "HSE06": -128.5, "methods_agree_on_the_sign": "yes"}, "the rock salt phase's energy over the wurtzite phase's, in meV per formula unit": {"r²SCAN+rVV10": -201.1, "r²SCAN": -201.7, "PBEsol": -199.6, "LDA": -207.0, "HSE06": -205.8, "methods_agree_on_the_sign": "yes"}, "the zinc blende phase's energy over the wurtzite phase's, in meV per formula unit": {"r²SCAN+rVV10": -4.0, "r²SCAN": -3.9, "PBEsol": -4.3, "LDA": -4.8, "HSE06": -3.0, "methods_agree_on_the_sign": "yes"}, "the wurtzite phase's gap, in eV": {"r²SCAN+rVV10": -0.32, "r²SCAN": -0.3, "PBEsol": -0.28, "LDA": -0.33, "HSE06": -0.34, "methods_agree_on_the_sign": "yes"}, "the wurtzite phase's last filled and first empty levels, in eV": {"HSE06": [0.2, -0.14]}}, "phases": {"wurtzite": {"search": "PET-MAD relaxed 51 starts, of which 51 kept this phase, and r²SCAN+rVV10 refined 2.", "r²SCAN+rVV10": {"a_A": 3.224, "c_A": 5.194, "c_over_a": 1.611, "mean_u": 0.38, "least_and_most_buckling_of_a_column_A": [0.47, 0.67], "volume_per_cation_site_A3": 23.37, "by_element": {"Ga": {"coordination": 4.0, "bond_A": 1.948, "bader_charge_e": 1.66}, "Zn": {"coordination": 4.0, "bond_A": 2.034, "bader_charge_e": 1.11}, "Zr": {"coordination": 4.0, "bond_A": 2.058, "bader_charge_e": 2.3}, "N": {"coordination": 3.9, "bond_A": 1.963, "bader_charge_e": -1.67}}}, "r²SCAN": {"a_A": 3.231, "c_A": 5.206}, "PBEsol": {"a_A": 3.227, "c_A": 5.202}, "LDA": {"a_A": 3.197, "c_A": 5.156}, "gap_eV": {"r²SCAN+rVV10": 2.05, "r²SCAN": 2.06, "PBEsol": 1.61, "LDA": 1.8, "HSE06": 2.92}}, "layered hexagonal (held flat)": {"r²SCAN+rVV10": {"a_A": 3.345, "c_A": 4.723, "c_over_a": 1.412, "mean_u": 0.5, "least_and_most_buckling_of_a_column_A": [0.0, 0.0], "volume_per_cation_site_A3": 22.88, "by_element": {"Ga": {"coordination": 3.6, "bond_A": 1.947, "bader_charge_e": 1.69}, "Zn": {"coordination": 3.4, "bond_A": 2.015, "bader_charge_e": 1.13}, "Zr": {"coordination": 4.3, "bond_A": 2.085, "bader_charge_e": 2.33}, "N": {"coordination": 3.6, "bond_A": 1.962, "bader_charge_e": -1.7}}}, "r²SCAN": {"a_A": 3.345, "c_A": 4.766}, "PBEsol": {"a_A": 3.348, "c_A": 4.732}, "LDA": {"a_A": 3.32, "c_A": 4.684}, "gap_eV": {"r²SCAN+rVV10": 1.71, "r²SCAN": 1.68, "PBEsol": 1.26, "LDA": 1.49, "HSE06": 2.51}, "last_filled_and_first_empty_levels'_shifts_from_the_wurtzite_phase_eV": {"HSE06": [0.37, -0.04]}}, "rock salt": {"search": "PET-MAD relaxed 51 starts, of which 51 kept this phase, and r²SCAN+rVV10 refined 2.", "r²SCAN+rVV10": {"a_A": 4.264, "volume_per_cation_site_A3": 19.38, "by_element": {"Ga": {"coordination": 5.9, "bond_A": 2.113, "bader_charge_e": 1.74}, "Zr": {"coordination": 5.9, "bond_A": 2.184, "bader_charge_e": 2.4}, "Zn": {"coordination": 5.8, "bond_A": 2.194, "bader_charge_e": 1.2}, "N": {"coordination": 5.9, "bond_A": 2.125, "bader_charge_e": -1.75}}}, "r²SCAN": {"a_A": 4.273}, "PBEsol": {"a_A": 4.27}, "LDA": {"a_A": 4.233}, "gap_eV": {"r²SCAN+rVV10": 1.31, "r²SCAN": 1.31, "PBEsol": 0.76, "LDA": 0.77, "HSE06": 2.13}, "last_filled_and_first_empty_levels'_shifts_from_the_wurtzite_phase_eV": {"HSE06": [0.05, -0.75]}}, "zinc blende": {"search": "PET-MAD relaxed 51 starts, of which 51 kept this phase, and r²SCAN+rVV10 refined 2.", "r²SCAN+rVV10": {"a_A": 4.538, "volume_per_cation_site_A3": 23.37, "by_element": {"Ga": {"coordination": 4.0, "bond_A": 1.949, "bader_charge_e": 1.65}, "Zr": {"coordination": 4.0, "bond_A": 2.056, "bader_charge_e": 2.28}, "Zn": {"coordination": 4.0, "bond_A": 2.028, "bader_charge_e": 1.09}, "N": {"coordination": 4.0, "bond_A": 1.963, "bader_charge_e": -1.65}}}, "r²SCAN": {"a_A": 4.548}, "PBEsol": {"a_A": 4.544}, "LDA": {"a_A": 4.502}, "gap_eV": {"r²SCAN+rVV10": 1.73, "r²SCAN": 1.73, "PBEsol": 1.32, "LDA": 1.51, "HSE06": 2.62}, "last_filled_and_first_empty_levels'_shifts_from_the_wurtzite_phase_eV": {"HSE06": [0.15, -0.16]}}}, "r²SCAN+rVV10_structure_of_the_wurtzite_phase": {"cell_A": [[9.671, 0.0, 0.0], [0.0, 11.167, 0.0], [0.0, 0.0, 10.387]], "fractional_positions": {"Ga": "0.9987 0.9995 0.9980; 0.1665 0.2469 0.9986; 0.0022 0.1619 0.2514; 0.1658 0.4086 0.2502; 0.0003 0.9988 0.5020; 0.1658 0.2436 0.5026; 0.0001 0.1655 0.7499; 0.1653 0.4134 0.7522; 0.0041 0.5021 0.9949; 0.1615 0.7549 0.9933; 0.0013 0.6721 0.2542; 0.1643 0.9246 0.2527; 0.9980 0.5007 0.5068; 0.1633 0.7583 0.5049; 0.0012 0.6682 0.7486; 0.1674 0.9190 0.7494; 0.3340 0.0002 0.9977; 0.5014 0.2476 0.9980; 0.3324 0.1663 0.2512; 0.4998 0.4040 0.2501; 0.5019 0.2420 0.5033; 0.3347 0.1642 0.7498; 0.3337 0.4940 0.9961; 0.4996 0.7558 0.9886; 0.5001 0.9290 0.2540; 0.5007 0.7591 0.5083; 0.4985 0.9195 0.7499; 0.8318 0.2444 0.9936; 0.6655 0.1596 0.2513; 0.6677 0.9986 0.5019; 0.8335 0.2453 0.5054; 0.6645 0.1655 0.7507; 0.8331 0.4161 0.7529; 0.6622 0.4985 0.9897; 0.8370 0.7538 0.9932; 0.8352 0.9234 0.2516; 0.6708 0.4981 0.5105; 0.8362 0.7529 0.5062; 0.6670 0.6682 0.7495; 0.8338 0.9184 0.7513", "Zn": "0.3327 0.0019 0.5023; 0.5005 0.4119 0.7520; 0.3319 0.6694 0.7569; 0.6668 0.9998 0.9989", "Zr": "0.3275 0.6700 0.2303; 0.3347 0.4987 0.5021; 0.8367 0.4121 0.2445; 0.6684 0.6734 0.2482", "N": "0.9996 0.0017 0.1872; 0.1636 0.2472 0.1878; 0.9985 0.1653 0.4393; 0.1559 0.4121 0.4381; 0.9993 0.0015 0.6889; 0.1658 0.2485 0.6901; 0.0003 0.1660 0.9382; 0.1657 0.4140 0.9408; 0.0108 0.5068 0.1865; 0.1531 0.7609 0.1851; 0.9995 0.6652 0.4410; 0.1598 0.9167 0.4364; 0.9998 0.4995 0.6930; 0.1612 0.7541 0.6896; 0.0002 0.6659 0.9373; 0.1656 0.9189 0.9391; 0.3315 0.0019 0.1884; 0.5021 0.2433 0.1885; 0.3327 0.1751 0.4356; 0.5137 0.4112 0.4378; 0.3319 0.9999 0.6950; 0.4998 0.2424 0.6870; 0.3328 0.1674 0.9402; 0.4983 0.4147 0.9467; 0.3336 0.4865 0.1949; 0.5011 0.7646 0.1829; 0.3333 0.6767 0.4338; 0.5063 0.9164 0.4382; 0.3258 0.4980 0.6929; 0.5045 0.7526 0.6921; 0.3304 0.6647 0.9639; 0.4942 0.9167 0.9361; 0.6686 0.9986 0.1942; 0.8340 0.2390 0.1856; 0.6699 0.1652 0.4395; 0.8348 0.4151 0.4436; 0.6687 0.9997 0.6892; 0.8338 0.2506 0.6916; 0.6661 0.1717 0.9360; 0.8351 0.4169 0.9461; 0.6583 0.4976 0.1849; 0.8432 0.7563 0.1854; 0.6677 0.6656 0.4463; 0.8346 0.9154 0.4399; 0.6730 0.5027 0.6938; 0.8344 0.7509 0.6916; 0.6675 0.6675 0.9429; 0.8395 0.9149 0.9365"}}, "run_times": ["one phase's search with PET-MAD, and its r²SCAN+rVV10 relaxations in our DFT code (96 atoms): 164 s on 4 vCPUs (AMD EPYC).", "one phase's search with PET-MAD, and its r²SCAN+rVV10 relaxations in our DFT code, 5 runs (96 atoms): 124 to 219 s each on 8 vCPUs (AMD EPYC).", "one route's r²SCAN+rVV10 relaxations and elastic bands in our DFT code, with starts and steps from PET-MAD (96 atoms): 1,012 s on 8 vCPUs (AMD EPYC).", "r²SCAN+rVV10 single points in our DFT code, with a search for lower electronic states and Bader charges (96 atoms): 587 s on 16 vCPUs (Intel Xeon).", "the phases, bands and saddle relaxed again in r²SCAN, in our DFT code, with steps from PET-MAD (96 atoms): 586 s on 8 vCPUs (AMD EPYC).", "r²SCAN single points in our DFT code, with a search for lower electronic states (96 atoms): 253 s on 16 vCPUs (AMD EPYC).", "the phases, bands and saddle relaxed again in PBEsol, in our DFT code, with steps from PET-MAD (96 atoms): 594 s on 8 vCPUs (AMD EPYC).", "PBEsol single points in our DFT code, with a search for lower electronic states (96 atoms): 71 s on 16 vCPUs (AMD EPYC).", "the phases, bands and saddle relaxed again in LDA, in our DFT code, with steps from PET-MAD (96 atoms): 595 s on 8 vCPUs (AMD EPYC).", "LDA single points in our DFT code, with a search for lower electronic states (96 atoms): 45 s on 16 vCPUs (AMD EPYC).", "HSE06 single points in our DFT code, with a search for lower electronic states (96 atoms): 89 s on one H200."]}